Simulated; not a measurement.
{"formula": "Cu2HgGeSe3S", "space_group": "Cm", "property": "surface energy and work function", "of": {"face": "(1 1 -1)", "terminations": ["half a plane of Hg, with S at 0.71 Å beneath it as cut", "half a plane of Hg, with Se at 0.67 Å beneath it as cut"]}, "method": {"name": "r²SCAN on a slab", "program": "dft", "known_error": "In our r²SCAN tests, work functions were 0.2 eV too low on average and up to 0.7 (37 faces of 16 crystals), and five elements' mean surface energies within 21% of measurement; compounds' are untested."}, "notes": ["The surface stress is rough: in our test on one face of a metal, it went from 0.8 to 1.9 N/m with the mesh and the thickness.", "The cut leaves half of one plane on each side, and a face that ends in a whole plane can have very different values.", "The cut breaks 4.2 Hg–Se (2.66 to 2.68 Å), 2.8 Cu–S (2.26 Å), 2.8 Cu–Se (2.42 Å) and 1.4 Hg–S (2.62 Å) bonds per nm², for the two new faces together.", "The slab's two sides differ, so its energy and stress are their means, and any pair of numbers is in the order of the terminations.", "The slab is bare and stoichiometric. A learned potential (PET-OMat) chose its cut and starting positions, from which r²SCAN relaxed it, with its middle held. A reconstruction may have been missed, and no other thickness was tried.", "The values leave out spin–orbit coupling.", "The remaining notes are on the crystal's structure and ground state.", "r²SCAN puts Cu's and Ag's filled d levels too high, so such a compound's gap is typically 0.6 to 1.1 eV too narrow, and can close."], "caution": "Some of these results are doubtful; see the notes after them.", "values": {"mean_surface_energy_J_per_m2": 0.4, "work_function_eV": null, "mean_tensile_surface_stress_averaged_over_directions_N_per_m": -0.3, "outer_atoms_move_out_from_slab_middle_A": [{"Hg": -1.03}, {"Hg": -0.97}]}, "structure": {"cell": {"a": 8.075, "b": 8.102, "c": 6.767, "beta": 126.16}, "sites": [["Cu", "4b", 0, 0.2353, 0], ["Hg", "2a", 0.4936, 0, 0.4832], ["Ge", "2a", 0.9997, 0, 0.481], ["Se", "2a", 0.631, 0, 0.2065], ["Se", "4b", 0.1321, 0.2291, 0.7593], ["S", "2a", 0.0923, 0, 0.2219]], "relaxed_in": "r²SCAN", "starting_structure": "a calculated one from the Open Quantum Materials Database", "slab": {"atoms": 48, "thickness_A": 15.2, "surface_cell": {"a": 6.8, "b": 10.59, "gamma": 101.0}}}, "ground_state": {"method": "r²SCAN", "program": "dft", "energy_above_hull_meV_per_atom": 11, "magnetic_order": "none"}, "notes_on_the_results": {"notes": ["The crystal has next to no gap, but the slab has one of 0.43 eV, and its Fermi level is taken at the middle of that. So its levels are unreliable, and aren't given as values.", "Relaxing moves Hg atoms by up to 1.2 Å, so the values are of a face that has rearranged, and may no longer end as it was cut.", "Another cut of this face gives 0.5 J/m², as the mean of its two sides."]}, "run_times": {"this_property": ["The learned potential PET-OMat, first guess at the structure, which DFT may not use (8 atoms): 8 s on 4 vCPUs (Intel Xeon).", "The learned potential PET-OMat, screening and relaxations of candidate slabs, 3 runs (at most 112 atoms): from 48 s (1 face) to 5.8 min (13 faces) on 16 vCPUs, summing to 8.2 min.", "r²SCAN relaxation in a fixed cell, 5 runs (cell with vacuum): from 1.9 min (24 atoms, 42 k-points, 6 steps) to 4.0 min (48 atoms, 24 k-points, 6 steps) on 16 vCPUs (AMD EPYC), summing to 15 min.", "r²SCAN single point, 8 runs: from 57 s (8 atoms, 1,040 k-points) to 4.2 min (48 atoms, 48 k-points, cell with vacuum) on 16 vCPUs, summing to 21 min.", "r²SCAN single point (8 atoms, 1,200 k-points): 2.2 min on 4 vCPUs (Intel Xeon 6975P-C).", "r²SCAN single point (16 atoms, 624 k-points): 7 s on one H100 GPU.", "r²SCAN single point with band energies, 3 runs (cell with vacuum): from 2.0 min (24 atoms, 100 k-points, bands at 38 k-points) to 4.6 min (48 atoms, 48 k-points, bands at 17 k-points) on 16 vCPUs (AMD EPYC), summing to 11 min.", "Together these used 15 vCPU-hours and 7 s of an H100.", "These runs were for 5 cuts of its faces together."]}}